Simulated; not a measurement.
{"formula": "Pd5Bi", "space_group": "C2/m", "property": "Bader charges", "method": {"name": "r²SCAN, with Bader's analysis of the density", "program": "our DFT code", "known_error": "In our tests on over 100 crystals, our DFT code's and VASP's mean charges of an element differed by 0.01 e in the median, and by about 0.3 e at most, in perchlorates, where our DFT code's match a calculation with all the electrons."}, "notes": ["A Bader charge is not an oxidation state: in a salt it's usually smaller, and in an alloy it also counts how the atoms share the space.", "Our own script averages the atoms' charges, and gives any maximum of the density on a bond between two like atoms of a non-metal or metalloid to those atoms.", "Electrons between the atoms, as in an electride, count as an atom's unless the density has a maximum there.", "The values leave out spin–orbit coupling."], "values": {"mean_charges_e": {"Pd": -0.14, "Bi": 0.72}, "mean_basin_volumes_Å3": {"Pd": 16.0, "Bi": 18.1}}, "structure": {"cell": {"a": 4.916, "b": 8.695, "c": 4.865, "beta": 108.95}, "sites": [["Pd", "2a", 0, 0, 0], ["Pd", "4g", 0, 0.3288, 0], ["Pd", "4h", 0, 0.1655, 0.5], ["Bi", "2d", 0, 0.5, 0.5]], "relaxed_in": "r²SCAN", "starting_structure": "a calculated one from the Alexandria database"}, "ground_state": {"method": "r²SCAN", "program": "our DFT code", "energy_above_hull_meV_per_atom": 0, "magnetic_order": "none"}, "run_times": {"this_property": ["Our DFT code, r²SCAN single point with Bader charges (6 atoms, 10×10×10 k-mesh): 29 s on 4 vCPUs (AMD EPYC)."]}}